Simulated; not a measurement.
{"formula": "Rb6ReP4", "space_group": "P6_3mc", "property": "band gap", "method": {"name": "HSE06, without phonons or spin–orbit coupling", "program": "dft", "known_error": "In our tests HSE06 closed several narrow gaps, of up to 0.3 eV, and an optical one of 0.75 eV. A zero can also be false where the real crystal has a lower symmetry."}, "caution": "Some of these results are doubtful; see the notes after them.", "structure": {"cell": {"a": 10.417, "c": 8.138}, "sites": [["Rb", "6c", 0.1414, 0.8586, 0], ["Rb", "6c", 0.4673, 0.5327, 0.312], ["Re", "2b", "1/3", "2/3", 0.7075], ["P", "2b", "1/3", "2/3", 0.9866], ["P", "6c", 0.2147, 0.7853, 0.6175]], "relaxed_in": "r²SCAN+rVV10", "starting_structure": "a calculated one from the Alexandria database"}, "values": {"band_gap_eV": 0.0}, "ground_state": {"method": "r²SCAN+rVV10", "program": "dft", "energy_above_hull_meV_per_atom": 0, "band_gap_eV": 0.0, "band_gap_with_spin_orbit_eV": 0.0, "magnetic_order": "ferromagnetic", "kind_of_order_is_decided_in_this_method": false}, "notes_on_the_results": {"notes": ["HSE06 loses the moments that r²SCAN+rVV10 has, so its result is for a state without any.", "The remaining notes are on the crystal's structure and ground state.", "The magnetic order is undecided, since a rougher run with opposed spins, which are slight within the atomic spheres, ended near or below parallel spins and wasn't followed up. DFT often gives a metal weak moments that the real one lacks, so this one's may not be real.", "The ground state's Fermi level lies about 0.6 eV above a gap of about 0.5 eV, with 2 electrons between them for every 22 atoms."]}, "run_times": {"this_property": ["HSE06 single point with band energies (22 atoms, 3×3×3 k-mesh, bands at 8 k-points, spin-polarised): 4.7 min on 32 vCPUs (Intel Xeon)."]}}